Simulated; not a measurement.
{"formula": "Pb2(VO)3(SeO3)5", "space_group": "Pnma", "property": "the band gap in the modified Becke–Johnson potential, a semilocal stand-in for a hybrid", "method": {"name": "the mBJ potential, starting from the crystal as relaxed in r²SCAN+U (U = 1 eV on V)", "program": "VASP 6.6.1", "run_in": "mBJ", "in_general": "Tran and Blaha's potential (2009) is made for gaps. It is self-consistent on the ground state's structure and magnetic order, without spin–orbit coupling. In our tests against measured gaps, it erred by 0.2 eV without bias for 29 common s–p semiconductors, where r²SCAN was 0.55 too low. mBJ averaged 0.7 too low for wide-gap insulators, 0.4 for empty d shells and 1.3 for copper(I). Open d shells can be far off. VASP gives the potential and its levels, and our own scripts find the band edges.", "caveats": ["The authors of mBJ fitted its two parameters to the measured band gaps of 23 solids, and this crystal may have been among them."]}, "values": {"band_gap_in_mBJ_in_eV": 3.38, "excess_of_the_least_direct_gap_over_the_band_gap_in_mBJ_in_eV": 0}, "structure": {"cell": {"a": 17.003, "b": 10.741, "c": 9.064}, "sites": [["Pb", "4c", 0.1908, 0.25, 0.1215], ["Pb", "4c", 0.2824, 0.25, 0.6416], ["V", "4c", 0.4776, 0.25, 0.5206], ["V", "8d", 0.1575, 0.5068, 0.4697], ["Se", "4c", 0.0616, 0.25, 0.601], ["Se", "8d", 0.0462, 0.0195, 0.1831], ["Se", "8d", 0.1862, 0.5205, 0.824], ["O", "4c", 0.04, 0.25, 0.7796], ["O", "4c", 0.4292, 0.25, 0.3681], ["O", "8d", 0.0573, 0.1159, 0.0324], ["O", "8d", 0.085, 0.6012, 0.4588], ["O", "8d", 0.0901, 0.6127, 0.1169], ["O", "8d", 0.1211, 0.0855, 0.2825], ["O", "8d", 0.1298, 0.1299, 0.603], ["O", "8d", 0.215, 0.5656, 0.649], ["O", "8d", 0.2423, 0.6227, 0.919], ["O", "8d", 0.2492, 0.6014, 0.3612]], "relaxed_in": "r²SCAN+U (U = 1 eV on V)", "starting_structure": "a measured one from the Crystallography Open Database"}, "notes_on_the_results": {"notes": ["Band gap in mBJ, by VASP, on the structure and in the magnetic order that r²SCAN+U gave: 3.38 eV, direct, at Γ. It has no U, but was started by a run in r²SCAN with one, in the ground state's filling of the d orbitals, and kept that filling.", "The potential's strength c, which follows from the cell's mean of |∇ρ|/ρ, is 1.43. Becke and Johnson's own potential has c = 1.", "Band gap in r²SCAN+U itself, by our DFT code in the ground state: 2.36 eV, direct, at Γ.", "Moments within atomic spheres in mBJ: V 0.70 μB (r²SCAN+U has 0.72)."]}, "run_times": {"this_calculation": ["VASP, mBJ ground state and band-edge search, including its r²SCAN+U start (112 atoms, 8 k-points, spin-polarised): 9.5 h on 60 vCPUs (AMD EPYC)."]}}